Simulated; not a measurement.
{"formula": "Ca3SeS2", "space_group": "Immm", "property": "infrared spectrum", "method": {"name": "r²SCAN, from the harmonic vibrations at Γ and the Born charges", "program": "dft", "known_error": "In our tests of r²SCAN on 200 measured infrared and Raman lines of 41 crystals, half of the frequencies were within 1.6% and nine in ten within 7%, soft ones worst, but no intensity was compared with a measurement."}, "notes": ["By symmetry, the optical modes are 2Ag + 2B2g + 2B3g, seen in Raman spectra alone; and 3B1u + 3B2u + 3B3u, seen in infrared spectra alone.", "Only a few kinds of bond are examined in naming a mode's motion, so it may also stretch others.", "The lines are at their harmonic, transverse frequencies. Stability away from Γ wasn't calculated. Intensities are areas, averaged over directions and for a mole of the formula as it's written. A relative one has the largest as 100, and is null where symmetry forbids the line. Brackets give the direction of the field that is absorbed. Only the main shares of the kinetic energy are given.", "The remaining notes are on the crystal's structure and ground state.", "The gap in r²SCAN is typically 20 to 30% too narrow, by our tests."], "caution": "Some of these results are doubtful; see the notes after them.", "values": {"infrared_active_lines": 9, "strongest_line_cm-1": 221, "its_intensity_km_per_mol": 765, "total_intensity_km_per_mol": 2406, "highest_polar_longitudinal_frequency_cm-1": 329, "lines": [{"frequency_cm-1": 127, "symmetry": "B3u (∥ a)", "relative_intensity": 4, "raman_active": false, "kinetic_energy": "Ca 47%, Se 44%"}, {"frequency_cm-1": 130, "symmetry": "B2u (∥ b)", "relative_intensity": 4, "raman_active": false, "kinetic_energy": "Ca 48%, Se 42%"}, {"frequency_cm-1": 159, "symmetry": "B2g", "relative_intensity": null, "raman_active": true, "kinetic_energy": "Ca 77%, S 23%"}, {"frequency_cm-1": 163, "symmetry": "B3g", "relative_intensity": null, "raman_active": true, "kinetic_energy": "Ca 81%, S 19%"}, {"frequency_cm-1": 164, "symmetry": "B1u (∥ c)", "relative_intensity": 17, "raman_active": false, "kinetic_energy": "Se 65%, Ca 30%", "motion": "stretches Ca–Se"}, {"frequency_cm-1": 170, "symmetry": "B3u (∥ a)", "relative_intensity": 0, "raman_active": false, "kinetic_energy": "Ca 66%, Se 25%", "motion": "stretches Ca–Se and Ca–S"}, {"frequency_cm-1": 210, "symmetry": "B2u (∥ b)", "relative_intensity": 87, "raman_active": false, "kinetic_energy": "S 66%, Ca 34%", "motion": "stretches Ca–S"}, {"frequency_cm-1": 211, "symmetry": "Ag", "relative_intensity": null, "raman_active": true, "kinetic_energy": "Ca 81%, S 19%", "motion": "stretches Ca–Se"}, {"frequency_cm-1": 211, "symmetry": "B2g", "relative_intensity": null, "raman_active": true, "kinetic_energy": "S 77%, Ca 23%", "motion": "stretches Ca–S"}, {"frequency_cm-1": 219, "symmetry": "B1u (∥ c)", "relative_intensity": 3, "raman_active": false, "kinetic_energy": "Ca 85%"}, {"frequency_cm-1": 221, "symmetry": "B3u (∥ a)", "relative_intensity": 100, "raman_active": false, "kinetic_energy": "S 58%, Ca 41%", "motion": "stretches Ca–S"}, {"frequency_cm-1": 224, "symmetry": "B3g", "relative_intensity": null, "raman_active": true, "kinetic_energy": "S 81%, Ca 19%", "motion": "stretches Ca–S"}, {"frequency_cm-1": 226, "symmetry": "B2u (∥ b)", "relative_intensity": 14, "raman_active": false, "kinetic_energy": "Ca 72%, Se 28%", "motion": "stretches Ca–Se"}, {"frequency_cm-1": 229, "symmetry": "B1u (∥ c)", "relative_intensity": 86, "raman_active": false, "kinetic_energy": "S 60%, Ca 40%", "motion": "stretches Ca–S"}, {"frequency_cm-1": 246, "symmetry": "Ag", "relative_intensity": null, "raman_active": true, "kinetic_energy": "S 81%, Ca 19%", "motion": "stretches Ca–S"}]}, "structure": {"cell": {"a": 4.08, "b": 5.783, "c": 12.256}, "sites": [["Ca", "2a", 0, 0, 0], ["Ca", "4i", 0, 0, 0.3273], ["Se", "2d", 0.5, 0, 0.5], ["S", "4j", 0.5, 0, 0.1661]], "relaxed_in": "r²SCAN", "starting_structure": "a calculated one from the Alexandria database"}, "ground_state": {"method": "r²SCAN", "program": "dft", "energy_above_hull_meV_per_atom": 9, "magnetic_order": "none"}, "notes_on_the_results": {"notes": ["The second strongest line, at 210 cm⁻¹, is 87% as strong as the strongest, so a small error could make them change places.", "The Born charges, as means over directions and each element's atoms, are 2.33 for Ca, −2.23 for Se and −2.38 for S."]}, "run_times": {"this_property": ["r²SCAN DFPT Γ-point phonons, permittivity and Born charges with their ground state (6 atoms, 64 k-points, further k-points of its own for the field's response): 58 s on 4 vCPUs (Intel Xeon)."]}}